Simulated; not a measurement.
{"material": "amorphous Ga₃₆In₃₂Zn₃₂ oxide", "nominal_atomic_percent": {"Ga": 15.38, "In": 13.68, "O": 57.26, "Zn": 13.68}, "how_its_cells_were_made": "The learned potential PET-MAD-S 1.6 cooled 6 melts of about 102 atoms (starting temperature 3100 to 3600 K) at 69 to 79 K/ps, with its pressure corrected to DFT's, to 45% of their starting temperature, and then to 300 K in a few ps. VASP, in r²SCAN+rVV10 without spin, then relaxed each glass's atoms and volume at 0 K. Springs kept the hot anions from pairing. So fast a quench leaves more disorder than a real glass has, and the composition may really crystallise or unmix.", "cell": "Number 3 of 6. One cell's values scatter about the glass's.", "atoms_in_the_cell": {"Ga": 16, "In": 14, "O": 59, "Zn": 14}, "structure": {"method": "A learned potential's quench, last relaxed in r²SCAN+rVV10 by our DFT code.", "cubic_cell_side_angstrom": 10.902, "positions_angstrom": {"Ga": [[7.8, 2.72, 5.06], [7.67, 0.84, 7.64], [0.32, 1.99, 7.61], [8.44, 8.77, 2.86], [9.21, 1.9, 10.07], [2.0, 9.07, 9.18], [4.55, 8.07, 0.42], [10.05, 7.82, 6.3], [10.32, 6.39, 2.49], [7.77, 6.68, 0.57], [7.24, 4.58, 9.28], [4.02, 8.02, 5.68], [4.35, 4.91, 4.88], [5.32, 1.83, 2.53], [10.15, 7.5, 9.64], [3.28, 1.18, 8.78]], "In": [[3.09, 0.08, 1.08], [5.35, 9.64, 8.51], [9.83, 3.79, 1.37], [1.93, 4.53, 2.73], [0.97, 9.13, 3.7], [10.76, 10.4, 0.96], [10.56, 4.47, 5.33], [7.37, 5.74, 6.47], [4.73, 4.85, 1.15], [5.87, 1.76, 10.49], [8.06, 0.85, 2.63], [1.67, 2.72, 10.78], [1.84, 10.23, 6.46], [7.03, 9.24, 5.77]], "O": [[7.41, 7.39, 2.25], [8.58, 5.44, 8.36], [0.22, 3.78, 7.17], [7.98, 10.05, 4.07], [3.83, 0.87, 3.0], [10.0, 8.33, 8.04], [10.88, 0.06, 3.18], [6.6, 5.43, 10.83], [8.99, 1.97, 1.13], [0.85, 2.99, 1.85], [6.87, 0.07, 9.33], [1.82, 2.32, 8.7], [9.25, 1.83, 4.26], [8.27, 7.53, 5.8], [3.25, 5.58, 8.28], [0.41, 6.1, 9.43], [3.28, 6.35, 5.41], [6.58, 2.03, 3.85], [9.47, 1.63, 8.17], [3.71, 1.67, 10.73], [0.04, 9.3, 5.55], [3.3, 0.88, 6.77], [1.04, 10.51, 8.36], [1.31, 0.72, 0.27], [10.47, 3.33, 10.23], [5.99, 10.72, 6.83], [7.55, 2.83, 9.74], [4.71, 6.78, 1.73], [10.2, 4.76, 3.27], [2.74, 4.56, 0.41], [3.93, 4.38, 3.16], [0.66, 1.12, 5.98], [4.47, 9.52, 1.47], [2.94, 7.69, 10.37], [8.74, 9.97, 1.5], [5.61, 8.02, 9.83], [2.86, 9.3, 4.78], [7.04, 2.26, 6.66], [1.35, 3.37, 4.48], [9.55, 0.04, 10.14], [3.54, 10.28, 9.33], [5.39, 8.6, 4.42], [1.26, 6.45, 2.27], [0.26, 6.39, 5.98], [0.5, 8.69, 10.46], [6.33, 0.65, 1.4], [8.52, 7.96, 10.41], [5.34, 8.02, 7.04], [1.71, 9.39, 1.84], [10.09, 8.02, 3.19], [2.47, 8.33, 7.45], [4.86, 2.22, 8.53], [5.99, 5.7, 4.81], [9.42, 5.82, 0.95], [5.67, 3.11, 1.25], [5.96, 5.09, 7.99], [8.48, 4.35, 5.44], [8.67, 10.43, 6.77], [4.1, 3.43, 5.98]], "Zn": [[5.16, 1.65, 6.52], [2.44, 2.35, 5.71], [1.96, 6.43, 6.96], [5.85, 6.99, 3.35], [1.64, 7.71, 0.91], [2.23, 5.81, 9.92], [10.02, 10.27, 8.33], [10.31, 4.62, 8.68], [4.26, 3.97, 7.89], [7.96, 9.86, 10.58], [4.35, 9.91, 3.42], [0.37, 1.89, 3.53], [4.88, 6.71, 8.5], [9.8, 0.1, 5.18]]}}, "density": {"method": "The volume that VASP's r²SCAN+rVV10 gave after the learned potential's quench.", "known_error": "It was 4% from the measured density (root mean square) in 45 oxide glasses and dense films.", "g_per_cm3": 5.87}, "thermal_conductivity": {"method": "Calculated by the harmonic theory of Allen and Feldman, in r²SCAN+rVV10 without spin, by our plane-wave PAW DFT code. That relaxed the cell's atoms again at its volume, to 0.003 eV/Å, and found its force constants by perturbation theory, at 500 eV and Γ. They were interpolated to 4×4×4 wavevectors, with the long-ranged forces of the Born charges. A mode's diffusivity sums its couplings to the others by the heat flux, and we gave that sum's delta function a Gaussian's standard deviation of 0.96 meV, which is four spacings of the lower half of the modes. The modes have Bose–Einstein statistics, and the structure is frozen at every temperature. Anharmonicity, the long free paths of sound waves, any electrons' heat and a film's interfaces are left out.", "known_error": "It usually reads low, and it failed its check on films. For about 55 bulk oxide glasses at room temperature, it gave a median 0.8 of the measured value, and 0.65 to 1.1 for eight in ten. About a quarter of those were measured as diffusivities, which we multiplied by our own heat capacities. For 19 oxide and nitride films the median was 0.8 too, but that range was 0.5 to 1.6, and it predicted the changes between one laboratory's films no better than assuming none. In–Zn and In–Ga–Zn oxides read 0.45 to 0.75, and no oxide of Hf or Zr could be checked. Other temperatures are nearly unchecked, and the cold values can be much lower still, as Si₃N₄'s was at 100 K.", "at_300_k_w_per_m_k": 0.795, "along_x_y_and_z_at_300_k_w_per_m_k": [0.738, 0.799, 0.847], "by_temperature_w_per_m_k": {"100 K": 0.463, "150 K": 0.601, "200 K": 0.692, "250 K": 0.753, "300 K": 0.795, "400 K": 0.845, "500 K": 0.872, "600 K": 0.888}}, "dielectric_response": {"method": "Perturbation theory in r²SCAN+rVV10 by our DFT code, on a shifted 2×2×2 mesh, with the ions' part from the harmonic modes at Γ. One soft mode can dominate that part in a cell.", "known_error": "These weren't themselves checked against measurements. In 356 oxide cells both constants were a median 2% above those of a method in VASP, whose static constant erred by about 25% against measured oxides. That one was 1.6 to 1.8 times too high for five of nine films with much La or Zr, and only 0.4 to 0.6 of the four highest measured constants, those of Nb₂O₅, SrTa₂O₆, LaLuO₃ and a bismuth borate.", "electronic_dielectric_constant": 4.03, "static_dielectric_constant": 12.1, "mean_born_charges_e": {"Ga": 2.88, "In": 3.17, "O": -2.04, "Zn": 2.14}}, "run_times": ["r²SCAN+rVV10 relaxation, perturbation theory with a field and Allen–Feldman sums in our DFT code (103 atoms): 762 s on 16 vCPUs (AMD EPYC)."]}